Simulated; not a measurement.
{"formula": "Sr3Ga3NbSi2O14", "space_group": "P321", "property": "electric field gradients and quadrupole couplings", "method": {"name": "r²SCAN", "program": "dft", "known_error": "In our tests on 74 crystals, 83 quadrupole couplings of various elements lay typically 10% from the measured ones, and within 25% four times in five, though small ones can be far off."}, "notes": ["The gradients are for atoms at rest. Vzz is the tensor's principal value of largest size. A coupling is the size of eQVzz/h, for the isotope's tabulated quadrupole moment Q (Stone, IAEA, INDC(NDS)-0833, 2021). A site's number counts its element's sites in the structure's order.", "The remaining notes are on the crystal's structure and ground state.", "In a wide-gap oxide of Ti, V, Nb, Ta, Mo or W, the gap in r²SCAN is typically 0 to 15% below the measured edge of absorption, by our tests."], "caution": "The crystal's structure or ground state is in some doubt; see the notes after the results.", "structure": {"cell": {"a": 8.3, "c": 5.081}, "sites": [["Sr", "3e", 0.4281, 0, 0], ["Ga", "3f", 0.746, 0, 0.5], ["Nb", "1a", 0, 0, 0], ["Si", "2d", "1/3", "2/3", 0.464], ["O", "2d", "1/3", "2/3", 0.7782], ["O", "6g", 0.0941, 0.2217, 0.7682], ["O", "6g", 0.1668, 0.6927, 0.3305]], "relaxed_in": "r²SCAN", "starting_structure": "a calculated one from the Materials Project"}, "values": {"sites": {"Sr": {"Vzz_1e21_V_per_m2": 2.65, "asymmetry": 0.59, "isotope": "87Sr", "quadrupole_coupling_size_MHz": 19.6, "highest_NQR_line_MHz": 3.17}, "Ga": {"Vzz_1e21_V_per_m2": -6.05, "asymmetry": 0.02, "Vzz_axis": "at 26° to its shortest bond (to O)", "isotope": "69Ga", "quadrupole_coupling_size_MHz": 25.0, "highest_NQR_line_MHz": 12.5}, "Nb": {"Vzz_1e21_V_per_m2": -4.7, "asymmetry": 0.0, "isotope": "93Nb", "quadrupole_coupling_size_MHz": 36.4, "highest_NQR_line_MHz": 6.06}, "Si": {"Vzz_1e21_V_per_m2": -2.65, "asymmetry": 0.0}, "O1": {"Vzz_1e21_V_per_m2": 3.6, "asymmetry": 0.0, "isotope": "17O", "quadrupole_coupling_size_MHz": 2.23, "highest_NQR_line_MHz": 0.668}, "O2": {"Vzz_1e21_V_per_m2": 5.96, "asymmetry": 0.17, "isotope": "17O", "quadrupole_coupling_size_MHz": 3.69, "highest_NQR_line_MHz": 1.1}, "O3": {"Vzz_1e21_V_per_m2": 6.44, "asymmetry": 0.42, "isotope": "17O", "quadrupole_coupling_size_MHz": 3.99, "highest_NQR_line_MHz": 1.16}}}, "ground_state": {"method": "r²SCAN", "program": "dft", "energy_above_hull_meV_per_atom": 0, "magnetic_order": "none"}, "notes_on_the_results": {"notes": ["Among the atoms of Ga, Vzz lies along 3 different directions.", "By Löwdin's projections, Ga's p orbital along the axis of Vzz holds 0.44 electrons, and the two across it 0.41 each on average. These counts move charge from anions to cations, so they compare only between sites with like neighbours, and to about 0.03 electron. In our tests an imbalance of under 0.2 electron followed the gradient poorly.", "The remaining notes are on the crystal's structure and ground state.", "Learned potentials relaxed some other structures of this formula and put them higher, and DFT didn't calculate them, so one may still be lower."]}, "run_times": {"this_property": ["r²SCAN single point with electric field gradients (23 atoms, 180 k-points): 35 s on 4 vCPUs (AMD EPYC).", "r²SCAN single point (23 atoms, 180 k-points): 46 s on 4 vCPUs (AMD EPYC).", "Together these used 5.4 vCPU-minutes."]}}